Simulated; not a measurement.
{"formula": "MgCuSb", "space_group": "F-43m", "property": "electron–phonon coupling and superconductivity", "method": {"name": "Harmonic phonons and their coupling to the electrons by linear response in PBEsol, with spin–orbit coupling, and then the isotropic Eliashberg equations, with an assumed μ* of 0.13, the conventional value (arXiv:cond-mat/9604124), which we take at the phonons' root mean square energy", "program": "dft", "known_error": "In our tests on 11 heavy superconductors it gave 0.4 to 3.4 times the measured transition temperatures, and typically 0.8 times."}, "notes": ["The mesh of phonons stands for a supercell 13 Å wide. The electrons' smearing of 0.4 eV, with which the phonons were calculated, can hide a weak charge-density wave. For the sums over the Fermi surface, the phonons and their coupling were interpolated onto a much denser mesh.", "A transition temperature of zero means that none was found down to 0.1 K.", "It's in PBEsol since the DFT code's linear response in r²SCAN doesn't take spin–orbit coupling."], "caution": "Some of these results are doubtful; see the notes after them.", "structure": {"cell": {"a": 6.186}, "sites": [["Mg", "4a", 0, 0, 0], ["Cu", "4c", 0.25, 0.25, 0.25], ["Sb", "4b", 0.5, 0.5, 0.5]], "relaxed_in": "r²SCAN", "starting_structure": "a measured one from the Crystallography Open Database"}, "values": {"electron_phonon_coupling_lambda": 0.13, "lambda_by_the_element_that_moves": {"Mg": 0.03, "Cu": 0.05, "Sb": 0.06}, "three_lowest_branches_share_of_lambda_percent": 60, "most_strongly_coupled_share_of_the_zone_that_gives_half_of_lambda_percent": 18, "superconducting_temperature_K": 0.0, "superconducting_temperature_at_other_mu_star_K": {"0.10": 0, "0.16": 0}, "superconducting_temperature_anisotropic_K": 0.0, "sommerfeld_coefficient_with_phonon_enhancement_mJ_per_K2_per_mol_of_formula_units": 1.1, "states_of_both_spins_at_fermi_level_per_eV_per_atom": 0.14, "plasma_energy_eV": 2.7, "root_mean_square_fermi_speed_1e6_m_per_s": 0.63, "coupling_weighted_logarithmic_mean_phonon_energy_meV": 13, "coupling_weighted_root_mean_square_phonon_energy_meV": 17, "lambda_times_mean_square_phonon_energy_meV2": 38, "phonon_energy_below_which_half_of_lambda_lies_meV": 15, "highest_phonon_energy_meV": 33}, "ground_state": {"method": "r²SCAN", "program": "dft", "energy_above_hull_meV_per_atom": 0, "magnetic_order": "none"}, "notes_on_the_results": {"notes": ["The values aren't for the structure given, but for the one to which it relaxes again in PBEsol without spin–orbit coupling, where its volume is 1.2% smaller.", "With an eighth of the points on the mesh for the Fermi surface, λ comes out 3% higher. The full mesh's density of states is within 3% of the converged one. The phonons' own mesh wasn't refined. The phonons were calculated directly at none of the wavevectors that would double the primitive cell, so an instability there could be missed."]}, "run_times": {"this_property": ["PBEsol single point (3 atoms, 6×6×6 k-mesh): 4 s on 4 vCPUs (AMD EPYC).", "PBEsol relaxation, 2 runs (3 atoms): 6 s (9×9×9 k-mesh, 4 steps) and 8 s (15×15×15 k-mesh, 3 steps) on 4 vCPUs (AMD EPYC).", "PBEsol+SOC DFPT electron–phonon coupling with its ground state, Boltzmann resistivity and Eliashberg equations (3 atoms, 9×9×9 k-mesh, 3×3×3 q-mesh, 22×22×22 fine k- and q-mesh): 7.0 min on 60 vCPUs (AMD EPYC).", "Together these used 7.0 vCPU-hours."]}}